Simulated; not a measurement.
{"formula": "RbNa2CeBr6", "space_group": "R3", "property": "effective masses", "method": {"name": "r²SCAN+U without spin–orbit coupling or phonons, as the bare bands' conductivity masses, averaged over each edge's carriers at 300 K", "program": "The DFT code and BoltzTraP2 26.3.1"}, "notes": ["A carrier's mass is the harmonic mean over directions.", "The distance to the next band is the least at one k-point, among the states within 0.1 eV of the edge.", "A density-of-states mass is that of one band with both spins which would hold as many carriers.", "The moments are held in their order, which a real crystal may have lost at 300 K. Another order, even of nearly the same energy, can halve or double a heavy mass.", "Values are capped at 50 mₑ. A heavier mass is only rough, and the interpolation's noise can make it far too light.", "These masses can depend strongly on the U, and with the same U two codes differed by a quarter in one of our tests. Real carriers in such a crystal may hop as small polarons, which are left out.", "Coordinates of k are in the reciprocal axes of the conventional cell.", "The remaining notes are on the crystal's structure and ground state.", "In our tests on UO₂, CeO₂ and CeF₃, the gap in r²SCAN+U was about 1 to 3 eV too narrow (against the measured gaps in Chen and Kaltsoyannis, J. Phys. Chem. C 126, 11426, 2022; Lukens et al., Chemical Science, 2023; and Itoh et al., Journal of Luminescence, 2009).", "r²SCAN+U can choose the wrong magnetic order, or give one to a crystal that really has none."], "caution": "Some of these results are doubtful; see the notes after them.", "values": {"electron_mass_mₑ": "over 50", "electron_masses_by_direction_mₑ": {"in the ab plane": "over 50", "along c": "over 50"}, "electron_density_of_states_mass_mₑ": 38, "effective_density_of_conduction_states_at_300_K_per_cm3": 5.9e+21, "conduction_bottom_at": "near k = (0.47, −0.34, 0.6)", "distance_to_the_next_conduction_band_of_its_spin_eV": 0.0, "distance_to_the_conduction_bottom_of_the_other_spin_eV": 0.86, "hole_mass_mₑ": "over 50", "hole_masses_by_direction_mₑ": {"in the ab plane": "over 50", "along c": "over 50"}, "hole_density_of_states_mass_mₑ": 23, "effective_density_of_valence_states_at_300_K_per_cm3": 2.7e+21, "valence_top_at": "zone-boundary point k = (0.5, 0, 0.5)", "distance_to_the_next_valence_band_of_its_spin_eV": 1.34, "distance_to_the_valence_top_of_the_other_spin_eV": 1.34}, "structure": {"cell": {"a": 7.666, "c": 20.79}, "sites": [["Rb", "3a", 0, 0, 0], ["Na", "3a", 0, 0, 0.2031], ["Na", "3a", 0, 0, 0.7169], ["Ce", "3a", 0, 0, 0.5225], ["Br", "9b", 0.0059, 0.3409, 0.7871], ["Br", "9b", 0.0872, 0.7379, 0.2818]], "relaxed_in": "r²SCAN+U (U = 1 eV on Ce)", "starting_structure": "a calculated one from the Alexandria database"}, "ground_state": {"method": "r²SCAN+U", "program": "dft", "energy_above_hull_meV_per_atom": 33, "magnetic_order": "ferromagnetic", "kind_of_order_is_decided_in_this_method": false}, "notes_on_the_results": {"notes": ["Electrons, whose edge lies at a point near k = (0.47, −0.34, 0.6): 990 mₑ in the ab plane and 1500 along c, with a harmonic mean of 1100. Their density-of-states mass, that of one band with both spins which would hold as many carriers as all their valleys do, is 38.1 mₑ. At the edge's own wavevector, the next band of its spin lies 0.01 eV higher. Among the states within 0.1 eV of the edge, that vertical distance falls to zero. The other spin's edge lies about 0.86 eV higher.", "The valence band comes within 0.02 eV of its top at a point near k = (0.47, −0.34, 0.6) too.", "Holes, whose edge lies at the zone-boundary point k = (0.5, 0, 0.5): 7000 mₑ in the ab plane and over 100000 along c, with a harmonic mean of 10000. Their band comes within 0.02 eV of that edge at a point near k = (0.47, −0.34, 0.6), where the gap counts as direct. Their density-of-states mass, that of one band with both spins which would hold as many carriers as all their valleys do, is 22.6 mₑ. At the edge's own wavevector, the next band of its spin lies 1.37 eV lower. Among the states within 0.1 eV of the edge, that vertical distance falls to about 1.34 eV. The other spin's edge lies about 1.34 eV lower.", "The gap of these bands, 2.15 eV, is well under HSE06's, 4.85, so their edges may be other states than the real ones, or have other shapes.", "The conduction band may be cerium's 4f, which r²SCAN misplaces.", "A check of the slopes at some points suggests that the interpolation makes the electrons about 10% too heavy.", "The remaining notes are on the crystal's structure and ground state.", "The magnetic order is undecided, since the lowest states are too close to rank with confidence. The spins lie 7.7 Å or more apart and hardly couple, so they would be paramagnetic at all but the lowest temperatures."], "on_the_method": {"known_error": "We have no test on magnets or on bands as narrow as its electrons' and holes', whose masses depend strongly on the functional and the U, and whose real carriers often hop as small polarons."}}, "run_times": {"this_property": ["r²SCAN+U single point with band energies, 5 runs (10 atoms, 128 k-points, spin-polarised): from 16 s (bands at 36 k-points) to 85 s (bands at 320 k-points) on 16 vCPUs, summing to 3.7 min.", "BoltzTraP2, band interpolation and Boltzmann transport (10 atoms, 4 bands, 35 irreducible k-points): 2 s on 4 vCPUs (AMD EPYC).", "Together these used 60 vCPU-minutes."]}}